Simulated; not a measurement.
{"formula": "ThOSe", "space_group": "P4/nmm", "property": "point defect", "of": {"defect": "Se vacancy"}, "method": {"name": "HSE06 supercell at one k-point, with the atoms held where r²SCAN left them after a search in PBEsol, and corrected for its size", "program": "VASP 6.6.1, with our DFT code for the band gap and the permittivities, and pydefect 0.10.1 for the correction", "known_error": "Seven anion vacancies' levels were 0.5 eV from measured ones on average."}, "notes": ["Charges from +2 to 0 were calculated, in a supercell of 48 atoms whose images lie 10.7 Å apart. There, at one mean-value k-point, away from Γ, VASP relaxed five defect structures with PBEsol, and then, with r²SCAN, the best at each charge that the defect held. A relaxation stops, often at its first step in the second functional, once it is predicted to gain under 4 meV more in the first or 8 meV in the second, and that gain is counted. One that runs out of steps may have up to 50 meV left. The size correction (after Kumagai and Oba) uses a static permittivity of 22 to 26 by axis.", "A shallow level's depth isn't the hybrid's own, since the model takes its mass and permittivity from the study in r²SCAN.", "The remaining notes are on the crystal's structure and ground state.", "The gap in r²SCAN is typically 20 to 30% too narrow, by our tests.", "With spin–orbit coupling a gap in r²SCAN is usually too narrow, so it needn't be nearer the real one than the gap without."], "caution": "Some of these results are doubtful; see the notes after them.", "structure": {"origin_choice": 2, "cell": {"a": 4.038, "c": 7.071}, "sites": [["Th", "2c", 0.25, 0.25, 0.1876], ["O", "2a", 0.75, 0.25, 0], ["Se", "2c", 0.25, 0.25, 0.6384]], "relaxed_in": "r²SCAN", "starting_structure": "a measured one from the Crystallography Open Database"}, "values": {"host_band_gap_eV": 1.61, "stable_charges": [2, 1, 0], "further_charges_may_be_stable": true, "transition_levels": [{"charges": "+2/+1", "above_valence_band_eV": 1.56, "below_conduction_band_eV": 0.04, "kind": "shallow donor"}, {"charges": "+1/0", "above_valence_band_eV": 1.6, "below_conduction_band_eV": 0.01, "kind": "shallow donor"}]}, "ground_state": {"method": "r²SCAN", "program": "our DFT code", "energy_above_hull_meV_per_atom": 0, "magnetic_order": "none"}, "notes_on_the_results": {"notes": ["VASP then ran HSE06 on three of the defect's structures and on the perfect cell, with the atoms held. Those are the states that were stable in r²SCAN or might become so, and the hybrid hasn't tested any other charge. The valence-band top is the perfect cell's highest level, moved by r²SCAN's step from its k-point to the true top, and the gap of 1.6 eV is HSE06's by our DFT code. These values leave out spin–orbit coupling, which narrows the ground state's gap by 0.20 eV.", "As the Fermi level rises through the gap, the defect's charge goes from +2 to +1, then 0. (+2/+1) is shallow: no deeper state of its electron was found, and a hydrogen-like model with a calculated band mass of 0.5 free-electron masses binds it by roughly 0.045 eV. (+1/0) is shallow: no deeper state of its electron was found, and a hydrogen-like model with a calculated band mass of 0.5 free-electron masses binds it by roughly 0.011 eV. No negative state was found to be stable in the gap.", "Counting from the valence-band top, the study from r²SCAN's energies, in the same gap, has (+2/+1) at 1.52 eV; (+1/0) not settled.", "At a charge of +2, its 5 nearest Th (at first 3.11 to 3.19 Å away) move about 0.1 Å outwards, its 4 nearest O (at first 3.26 Å away) move about 0.15 Å inwards, and its 4 nearest Se (at first 3.46 Å away) move about 0.15 Å inwards.", "Much of the conduction-band bottom lies on Th, whose 5f levels r²SCAN misplaces, so the defect's levels are less sure than usual. No run was made at a negative charge, since the search stops where PBEsol shows no level of the defect's own for more electrons, so such a state isn't ruled out."]}, "run_times": {"this_property": ["Our DFT code, r²SCAN single point (6 atoms, 72 k-points): 6 s on 4 vCPUs (AMD EPYC).", "Our DFT code, HSE06 single point (6 atoms, 128 k-points): 35 s on 16 vCPUs (AMD EPYC).", "Our DFT code, r²SCAN single point with band energies (6 atoms, 144 k-points, bands at 4 k-points): 7 s on 4 vCPUs (AMD EPYC).", "Our DFT code, r²SCAN DFPT Γ-point phonons, permittivity and Born charges with their ground state (6 atoms, 192 k-points, further k-points of its own for the field's response): 34 s on 16 vCPUs (AMD EPYC).", "pydefect, finite-size charge corrections, 7 runs: 2 to 3 s each on 4 vCPUs, summing to 18 s.", "Its runs, timed or not, include those on the perfect crystal, and the semilocal search for the defect's structures."]}}